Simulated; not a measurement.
{"material": "amorphous La₀.₆Zr₀.₄O₁.₄₆N₀.₁₆ on GaN", "family": "amorphous insulators on GaN and silicon carbide", "design": {"channel": "GaN", "host": "La", "guest": "Zr", "share": 0.4, "nitrogen": 0.1}, "what": "one cell of amorphous La₀.₆Zr₀.₄O₁.₄₆N₀.₁₆", "formula": "La22Zr15N6O54", "method": "Quenched from the melt with the learned potential PET-MAD, which also gave the vibrations, and relaxed with its cell in r²SCAN (our DFT code). The gap with vibrations is from one snapshot, so its difference from the gap at rest is noisy. A gap is at Γ. It passes over one filled level for every 20 anions, and up to as many empty ones that are spread over fewer than ten atoms. The optical permittivity is from r²SCAN in VASP.", "check_against_measurements": {"summary": "Barriers for holes were compared with 18 photoemission values from three groups, mostly of simple oxides on GaN. A change of insulator within one group's values was 0.63 eV off, against 1.03 eV for predicting no change, but among the metal oxides alone it was hardly better than predicting no change. Barriers for electrons failed the same check (1.6 eV off, no better than no change), and oxynitrides, the interface's own dipole and the other properties are unchecked.", "properties": {"barrier for holes": {"bar": "missed, with an error in a change of 0.63 eV, where 0.5 was allowed and predicting no change gives 1.03", "least_change_taken_as_resolved": "0.65 eV"}}, "failed": {"barrier for electrons": "an error in a change of 1.63 eV, against a bar of 0.50 and 1.60 for predicting no change"}}, "known_limit": "Against 12 measured cases on GaN and SiC, ten of this method's conduction edges were within about 0.8 eV, as often high as low. MgO's was about 3 eV too low, and that of an oxide of Al and Ti 1.5 eV too high. So a change in the barrier for electrons between insulators was no better than predicting none.", "caveats": ["By our own rule, a cell is partly crystallised if its cations' strongest Bragg peak is over half a perfect crystal's. Glassy ones have 0.15 to 0.4 of it, and some lie between.", "The hybrid's gaps of these glasses can miss those of real films by about 2 eV either way. Silica's is 9.9 eV against a measured 8.9 (Afanas'ev and Stesmans, 2000), and MgO's barriers on GaN are 2.3 eV for holes and 0.1 for electrons, against a measured 1.2 and 2.8 (Supardan and colleagues, 2019)."], "quench_ps": 13.8, "partly_crystallised": true, "density_g_cm3": 5.685, "optical_permittivity_zz": 4.452, "gap_ev": {"r2scan": 3.44, "hse06": 4.344, "dielectric_dependent_pbe0": 4.883, "dielectric_dependent_pbe0_with_vibrations": 4.564}, "cations": {"La": {"anions_around": 6.455, "median_bond_angstrom": 2.461}, "Zr": {"anions_around": 5.8, "median_bond_angstrom": 2.107}}, "largest_force_left_ev_angstrom": 0.045, "structure_from_learned_potential": {"lattice_angstrom": [[11.616, 0.0, 0.0], [0.0, 11.616, 0.0], [0.0, 0.0, 11.616]], "sites_fractional": [["O", 0.7511, 0.1621, 0.5773], ["La", 0.3531, 0.0089, 0.2977], ["La", 0.5323, 0.5524, 0.1906], ["La", 0.4182, 0.6894, 0.4349], ["O", 0.0788, 0.9858, 0.5622], ["O", 0.1557, 0.4837, 0.4289], ["O", 0.8514, 0.1324, 0.201], ["La", 0.2655, 0.4021, 0.0049], ["O", 0.736, 0.8846, 0.6689], ["Zr", 0.0164, 0.3399, 0.8438], ["O", 0.8604, 0.6776, 0.799], ["Zr", 0.0403, 0.4048, 0.5391], ["La", 0.5115, 0.8941, 0.0434], ["O", 0.4813, 0.4128, 0.0453], ["O", 0.3437, 0.579, 0.2667], ["O", 0.0322, 0.0529, 0.0322], ["O", 0.8978, 0.7853, 0.5466], ["Zr", 0.7074, 0.7982, 0.5132], ["O", 0.3483, 0.6503, 0.8012], ["O", 0.2775, 0.0991, 0.6826], ["O", 0.9467, 0.355, 0.2203], ["La", 0.7554, 0.3269, 0.6854], ["O", 0.644, 0.0393, 0.9622], ["La", 0.186, 0.0948, 0.8812], ["O", 0.6256, 0.802, 0.8636], ["Zr", 0.5436, 0.4098, 0.4727], ["La", 0.881, 0.0108, 0.6185], ["N", 0.9959, 0.2466, 0.4937], ["O", 0.8154, 0.0405, 0.8053], ["Zr", 0.7416, 0.6883, 0.9324], ["O", 0.4975, 0.2452, 0.5339], ["O", 0.716, 0.5797, 0.079], ["O", 0.1841, 0.3719, 0.1911], ["N", 0.6635, 0.5462, 0.8523], ["Zr", 0.8963, 0.6293, 0.6367], ["La", 0.0596, 0.2031, 0.1726], ["O", 0.9042, 0.8702, 0.2226], ["O", 0.3185, 0.2424, 0.8915], ["N", 0.714, 0.4023, 0.5007], ["La", 0.8235, 0.133, 0.9825], ["O", 0.4536, 0.0007, 0.4717], ["O", 0.278, 0.7595, 0.5616], ["O", 0.5812, 0.3076, 0.8008], ["La", 0.8153, 0.2655, 0.371], ["La", 0.039, 0.6304, 0.8989], ["Zr", 0.2896, 0.725, 0.1806], ["La", 0.5371, 0.2289, 0.1783], ["O", 0.539, 0.7835, 0.5725], ["O", 0.4226, 0.7082, 0.0526], ["La", 0.3992, 0.2645, 0.7108], ["O", 0.3831, 0.9009, 0.8622], ["O", 0.3486, 0.1893, 0.2094], ["O", 0.7229, 0.9681, 0.4552], ["O", 0.9471, 0.4647, 0.985], ["O", 0.854, 0.282, 0.8557], ["Zr", 0.5938, 0.0983, 0.5106], ["Zr", 0.2942, 0.7611, 0.9238], ["Zr", 0.7604, 0.5515, 0.3962], ["N", 0.1841, 0.6444, 0.0532], ["O", 0.0645, 0.1933, 0.7533], ["O", 0.9466, 0.4414, 0.6933], ["O", 0.5314, 0.0245, 0.1943], ["O", 0.9024, 0.7253, 0.0235], ["La", 0.2478, 0.55, 0.662], ["Zr", 0.6581, 0.9678, 0.7986], ["La", 0.2898, 0.3307, 0.3579], ["Zr", 0.6162, 0.4037, 0.9352], ["O", 0.6871, 0.8109, 0.0957], ["O", 0.1542, 0.4613, 0.8361], ["O", 0.727, 0.6298, 0.578], ["O", 0.8886, 0.579, 0.2389], ["N", 0.7247, 0.7291, 0.3464], ["O", 0.0996, 0.2676, 0.983], ["O", 0.721, 0.3201, 0.0501], ["O", 0.5719, 0.5647, 0.3894], ["O", 0.6411, 0.1628, 0.3495], ["La", 0.093, 0.7936, 0.4899], ["La", 0.3795, 0.9252, 0.6499], ["La", 0.7277, 0.9839, 0.2572], ["Zr", 0.1424, 0.1544, 0.5675], ["O", 0.4787, 0.3697, 0.3084], ["O", 0.5462, 0.049, 0.69], ["O", 0.2004, 0.3321, 0.5993], ["O", 0.2259, 0.144, 0.4164], ["N", 0.4391, 0.4956, 0.5946], ["O", 0.7207, 0.4294, 0.2653], ["La", 0.0564, 0.8643, 0.0868], ["La", 0.5465, 0.6334, 0.7164], ["O", 0.0701, 0.6496, 0.6432], ["La", 0.0874, 0.5413, 0.2508], ["O", 0.9244, 0.5336, 0.4744], ["Zr", 0.8112, 0.7301, 0.1891], ["Zr", 0.834, 0.4445, 0.12], ["O", 0.4114, 0.8132, 0.2829], ["O", 0.268, 0.8893, 0.0982], ["O", 0.1353, 0.8222, 0.89], ["O", 0.146, 0.7482, 0.2928]]}, "structure_after_r2scan": {"lattice_angstrom": [[11.712, 0.299, 0.235], [0.299, 11.889, -0.016], [0.235, -0.016, 11.281]], "sites_fractional": [["O", 0.7378, 0.1586, 0.5465], ["La", 0.3433, 0.0211, 0.2867], ["La", 0.5342, 0.5342, 0.2012], ["La", 0.4682, 0.7456, 0.4054], ["O", 0.0791, 0.9906, 0.5643], ["O", 0.1533, 0.4797, 0.4334], ["O", 0.8615, 0.1183, 0.207], ["La", 0.2747, 0.3792, 0.0155], ["O", 0.7603, 0.8974, 0.6732], ["Zr", 0.0269, 0.3496, 0.8575], ["O", 0.8612, 0.667, 0.798], ["Zr", 0.0308, 0.3911, 0.5336], ["La", 0.5055, 0.8869, 0.033], ["O", 0.4937, 0.4101, 0.0375], ["O", 0.3632, 0.6155, 0.2718], ["O", 0.0308, 0.0584, 0.0255], ["O", 0.9066, 0.7758, 0.5346], ["Zr", 0.7237, 0.8005, 0.5189], ["O", 0.3377, 0.6657, 0.7677], ["O", 0.2784, 0.095, 0.6797], ["O", 0.9445, 0.3395, 0.2292], ["La", 0.7833, 0.2971, 0.6837], ["O", 0.6914, 0.0288, 0.9788], ["La", 0.1922, 0.0881, 0.8848], ["O", 0.6332, 0.8244, 0.8621], ["Zr", 0.5359, 0.3947, 0.4823], ["La", 0.8816, 0.0201, 0.5823], ["N", 0.9733, 0.2357, 0.5156], ["O", 0.8087, 0.093, 0.774], ["Zr", 0.7295, 0.6881, 0.9252], ["O", 0.4804, 0.2287, 0.5158], ["O", 0.7163, 0.5549, 0.0657], ["O", 0.1838, 0.3848, 0.2002], ["N", 0.6472, 0.5582, 0.8466], ["Zr", 0.9101, 0.6269, 0.6316], ["La", 0.072, 0.1952, 0.1855], ["O", 0.8767, 0.856, 0.2232], ["O", 0.3343, 0.2222, 0.904], ["N", 0.7015, 0.3988, 0.5226], ["La", 0.8454, 0.1458, 0.9768], ["O", 0.4647, 0.9828, 0.4563], ["O", 0.3065, 0.799, 0.5269], ["O", 0.6094, 0.2993, 0.8124], ["La", 0.8021, 0.2573, 0.3621], ["La", 0.0357, 0.6359, 0.9044], ["Zr", 0.2793, 0.7425, 0.1853], ["La", 0.529, 0.2269, 0.1557], ["O", 0.5571, 0.7912, 0.5886], ["O", 0.3968, 0.7295, 0.0324], ["La", 0.4308, 0.2444, 0.725], ["O", 0.3514, 0.9127, 0.8729], ["O", 0.3364, 0.2043, 0.1936], ["O", 0.7214, 0.9593, 0.4404], ["O", 0.9707, 0.4707, 0.0063], ["O", 0.854, 0.3242, 0.8771], ["Zr", 0.5885, 0.09, 0.4932], ["Zr", 0.2804, 0.76, 0.9063], ["Zr", 0.7466, 0.5449, 0.417], ["N", 0.1747, 0.6735, 0.0575], ["O", 0.0636, 0.1992, 0.7679], ["O", 0.969, 0.4448, 0.6975], ["O", 0.5185, 0.0347, 0.1676], ["O", 0.8862, 0.7205, 0.0235], ["La", 0.2438, 0.5197, 0.6577], ["Zr", 0.6772, 0.9863, 0.7989], ["La", 0.2874, 0.3277, 0.3667], ["Zr", 0.6428, 0.4108, 0.9355], ["O", 0.6631, 0.7766, 0.0956], ["O", 0.1671, 0.4543, 0.8444], ["O", 0.7375, 0.6343, 0.5865], ["O", 0.8784, 0.5729, 0.2424], ["N", 0.6988, 0.7166, 0.3569], ["O", 0.1082, 0.2663, 0.9946], ["O", 0.7259, 0.3134, 0.0726], ["O", 0.5549, 0.5588, 0.4268], ["O", 0.6333, 0.1567, 0.3292], ["La", 0.1142, 0.7972, 0.5021], ["La", 0.3937, 0.9203, 0.6556], ["La", 0.7203, 0.9897, 0.2289], ["Zr", 0.1413, 0.1503, 0.5756], ["O", 0.4755, 0.3713, 0.3048], ["O", 0.5509, 0.0548, 0.6931], ["O", 0.1886, 0.3204, 0.5878], ["O", 0.2054, 0.149, 0.4038], ["N", 0.4335, 0.4435, 0.6287], ["O", 0.716, 0.4344, 0.2792], ["La", 0.0393, 0.8707, 0.0912], ["La", 0.5428, 0.6076, 0.6885], ["O", 0.0802, 0.6537, 0.6498], ["La", 0.0811, 0.551, 0.2559], ["O", 0.9173, 0.5204, 0.4752], ["Zr", 0.7951, 0.7187, 0.1923], ["Zr", 0.8396, 0.4383, 0.1259], ["O", 0.4199, 0.8378, 0.2383], ["O", 0.2161, 0.9191, 0.1637], ["O", 0.1194, 0.8298, 0.8896], ["O", 0.1368, 0.7343, 0.3071]]}, "run_times": ["r²SCAN and HSE06 on the channel's crystal in our DFT code (4 atoms): 11 s on 16 vCPUs (Intel Xeon).", "melt, quench and vibrations of the glass with PET-MAD, 6 runs (97 atoms): 1,622 to 1,742 s each on 4 vCPUs (AMD EPYC).", "r²SCAN relaxation of the glass in our DFT code, 6 runs (97 atoms): 232 to 1,474 s each on 16 vCPUs (AMD EPYC, Intel Xeon).", "levels of the glass in our DFT code, once with HSE06 and twice with dielectric-dependent PBE0, 6 runs (97 atoms): 273 to 1,194 s each on 16 vCPUs (AMD EPYC, Intel Xeon).", "melt and quench of the insulator on the channel with PET-MAD, 10 runs (276 atoms): 1,231 to 2,625 s each on 16 vCPUs (AMD EPYC).", "r²SCAN relaxation of the stack in our DFT code, 10 runs (366 atoms): 362 to 1,132 s each on 16 vCPUs (AMD EPYC, Intel Xeon)."]}